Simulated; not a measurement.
{"formula": "Sr2CeTaO6", "space_group": "P2_1/c", "property": "orbital make-up of the electronic states", "method": {"name": "r²SCAN+U (U = 1 eV on Ce), with Löwdin's projections of the states", "program": "dft", "known_error": "We haven't tested it with a U on an f shell, and without a U another choice of orbitals often changes a share by 10 to 60% of itself, and typically moves a centre by 0.1 eV, or by 0.3 for an early metal's d and 0.7 for a metal's p."}, "notes": ["The DFT code projects the states on free atoms' orbitals, made orthogonal by Löwdin's method, and our own script averages over energy, so counts and shares are approximate.", "A shell's centre is the mean energy of the middle 80% of its filled states, over all its element's atoms, and its marks are the means around their 10% and 90% points. Its count includes its share of the bonds, so a formally empty shell has one too.", "What a shell has below the lowest energy that is counted, as in the 2s bands of N, O and F, is left out, so its count can be short.", "Energies are from the valence-band top, and states are counted down to −12 eV. A shell may have gaps between its marks, so its centre is a mean and needn't be a level. Weight in a distant band can pull a mark far out, and the centre too.", "The U lowers the filled states of the shell that it acts on and raises the empty ones, so these figures depend on its size.", "The shares of the highest filled and the lowest empty state are means over any states that are degenerate with them. Those within 0.3 eV can differ, since a flatter band nearby can outweigh that state.", "The rest of the states lies in shells that aren't named, such as most elements' outer s, or in no orbital, as between the atoms. Most metals' empty p shells aren't projected on, so their neighbours' counts and shares take in part of that weight.", "The empty d shell of Sr is projected on for the shares, and not for the counts.", "The d shells of Sr and Ce are wide enough to take in part of the neighbours' states, so their weight in the filled states can be too high.", "These states are calculated without spin–orbit coupling, which would split Ce 4f and Ta 5d.", "The remaining notes are on the crystal's structure and ground state.", "In our tests on UO₂, CeO₂ and CeF₃, the gap in r²SCAN+U was about 1 to 3 eV too narrow (against the measured gaps in Chen and Kaltsoyannis, J. Phys. Chem. C 126, 11426, 2022; Lukens et al., Chemical Science, 2023; and Itoh et al., Journal of Luminescence, 2009).", "r²SCAN+U can choose the wrong magnetic order, or give one to a crystal that really has none."], "caution": "The crystal's structure or ground state is in some doubt; see the notes after the results.", "values": {"filled_shells": {"Ce 5d": {"electrons_per_atom": 1.2, "centre_eV": -5.23, "lower_mark_eV": -6.6, "upper_mark_eV": -3.8}, "Ce 4f": {"electrons_per_atom": 1.2, "centre_eV": -0.49, "lower_mark_eV": -4.1, "upper_mark_eV": 0.0}, "Ta 5d": {"electrons_per_atom": 2.3, "centre_eV": -6.1, "lower_mark_eV": -6.6, "upper_mark_eV": -5.5}, "O 2p": {"electrons_per_atom": 5.0, "centre_eV": -4.59, "lower_mark_eV": -6.3, "upper_mark_eV": -3.4}}, "shares_within_0.3_eV_of_the_valence_band_top_percent": {"Ce 4f": 99, "Sr 4d": 1}, "shares_within_0.3_eV_of_the_conduction_band_bottom_percent": {"Ta 5d": 54, "Ce 5d": 27, "Sr 4d": 7, "O 2p": 6, "Ce 4f": 3, "the rest": 3}, "shares_of_the_highest_filled_state_percent": {"Ce 4f": 99}, "shares_of_the_lowest_empty_state_percent": {"Ta 5d": 54, "Ce 5d": 32, "Sr 4d": 7, "O 2p": 5, "the rest": 2}, "other_spins_edge_below_the_valence_band_top_eV": 3.07, "other_spins_edge_above_the_conduction_band_bottom_eV": 0.09, "top_and_bottom_have_opposite_spins": false}, "structure": {"cell": {"a": 5.877, "b": 6.034, "c": 10.221, "beta": 124.8}, "sites": [["Sr", "4e", 0.2604, 0.0452, 0.7482], ["Ce", "2a", 0, 0, 0], ["Ta", "2d", 0.5, 0, 0.5], ["O", "4e", 0.1766, 0.0375, 0.2731], ["O", "4e", 0.2732, 0.6852, 0.047], ["O", "4e", 0.3764, 0.2278, 0.0568]], "relaxed_in": "r²SCAN+U (U = 1 eV on Ce)", "starting_structure": "a calculated one from the Alexandria database"}, "ground_state": {"method": "r²SCAN+U", "program": "dft", "energy_above_hull_meV_per_atom": 0, "magnetic_order": "ferromagnetic", "kind_of_order_is_decided_in_this_method": false}, "notes_on_the_results": {"notes": ["The remaining notes are on the crystal's structure and ground state.", "The magnetic order is undecided, since the lowest states are too close to rank with confidence.", "The gap depends on the order: in r²SCAN+U and on the same k-points, another state, with opposed spins and no net moment, has a gap that is 0.05 eV wider.", "The electrons with a U may settle in several states, and this is the lowest that a search found in this cell."]}, "run_times": {"this_property": ["r²SCAN+U single point with density of states, 2 runs (20 atoms, 60 k-points, 630-point k-mesh for the density of states, spin-polarised): 2.9 to 3.0 min each on 16 vCPUs (Intel Xeon).", "Of these, the runs added for the analysis of the shells (methods run: r²SCAN+U) used 48 vCPU-minutes.", "Of these, the runs added for the analysis of the band edges (methods run: r²SCAN+U) used 47 vCPU-minutes.", "A calculation may also rest on runs that weren't added for it."]}}